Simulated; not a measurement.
{"material": "Cu(111) on In₂O₃(110) (bixbyite structure)", "family": "metal films on oxides and halides", "design": {"metal": "Cu(111)", "substrate": "In2O3(110)"}, "interface": "Cu(111) on In₂O₃(110) (bixbyite structure)", "metal_structure": "fcc", "model": "A clean film on a clean face, at 0 K. It is strained to a common cell with at least six of its atoms to a layer, and never to a smaller one or a multiple of that, even where the two lattices match, so it usually meets the face at many different sites. The work of adhesion is the work to part them, or twice the metal's surface energy if that is less. The contact angle follows from it by the Young–Dupré equation.", "method": "r²SCAN+rVV10 with PAW at 450 eV, in the DFT code. The learned potential PET-MAD searched for the face's reconstruction and the film's placing, and DFT relaxed the lowest that it found, with the ceramic's lower half held and the film's outer layers rigid. There is no dipole correction. Each material's crystal and surface energy, and an insulator's band edges, were calculated once beforehand, and aren't among this design's timed runs.", "check_against_measurements": {"summary": "The work of adhesion was compared with published wetting, mostly read at second hand (Harding 1970, Ogino 1973, Li 1992, Gladkikh 2015, and others). Nearly all is of liquid drops, whose works were divided by 0.78, the median ratio of the liquids' measured tensions to the calculated surface energies. On 46 pairs, changes were 0.73 J/m² off, against 0.84 for predicting none, but changes of substrate alone were no better than predicting none, and Fe, Co and Ni on silica came out about 1 J/m² too low. So the least change is supported only for a change of metal. A single contact angle, fitted to all pairs, does better, at 0.60. Pairs that reacted in the laboratory were left out, though some are allowed here, such as Ti on MgO. The angle was not scored, and the height and the barrier are unchecked. Three pairs that were found later, on Y₂O₃ and BaTiO₃, were missed by 0.4 to 0.6 J/m², and leave those figures nearly as they are. Only 16 of the listed crystals were compared, so the rest are unchecked, as are films of Sb, Bi and compounds.", "properties": {"work of adhesion": {"bar": "missed, with an error in a change of 0.73 J/m² where at most 0.45 was allowed, and 73% of signs right where 80% were needed", "least_change_taken_as_resolved": "0.8 J/m²"}}, "failed": {"a work of adhesion's change between two substrates": "an error in a change of 0.68 J/m², against a bar of 0.45 and 0.60 for predicting no change"}}, "warnings": ["A barrier below about 1 eV may be no barrier at all, since r²SCAN's Fermi level stops near its own conduction edge, which lies up to 0.8 eV below HSE06's."], "work_of_adhesion_J_per_m2": 1.53, "work_to_part_J_per_m2": 1.53, "work_to_part_before_sides_relax_J_per_m2": 1.96, "work_to_part_by_PET_MAD_J_per_m2": 1.23, "given_back_as_sides_relax_J_per_m2": {"film": 0.15, "ceramic": 0.28}, "contact_angle_degrees": 100, "metal_surface_energy_J_per_m2": 1.85, "ceramic_surface_energy_mean_of_both_faces_J_per_m2": 1.53, "first_layer_above_highest_ceramic_atom_angstrom": 1.87, "first_layer_to_nearest_ceramic_atom": {"Cu–O": {"least_angstrom": 2.02, "mean_angstrom": 2.59, "film_atoms": 26, "film_atoms_near_the_least": 12, "near_means_within_angstrom": 0.35}, "Cu–In": {"least_angstrom": 2.47, "mean_angstrom": 2.9, "film_atoms": 26, "film_atoms_near_the_least": 10, "near_means_within_angstrom": 0.35}}, "in_the_top_angstrom_of_a_cell_of_the_bare_face": "6 O and 4 In", "area_angstrom2": 145.1, "film_principal_strains": [0.0308, -0.0141], "angle_as_laid_between_film_shortest_in_plane_bond_and_face_shortest_repeat_degrees": 22.0, "k_mesh": [3, 2, 1], "electron_barrier_with_HSE06_edges_eV": 0.01, "ceramic_HSE06_gap_on_its_mesh_eV": 2.65, "barrier_range_over_the_middle_atoms_eV": 0.35, "barrier_definition": "The bulk's HSE06 conduction edge, lined up on the electrostatic potential at the slab's middle atoms, less the slab's r²SCAN+rVV10 Fermi level. The range is the span of those atoms' line-ups. That span is between single sites of a thin, relaxed slab, and isn't the mean's error. In 173 test designs the innermost atoms alone moved the mean by at most about 0.25 eV.", "bulk_HSE06_and_r2SCAN_edges_seconds_on_16_CPUs": 905, "structure_relaxed_by_PET_MAD": {"cell_angstrom": [[8.772, 0.0, 0.0], [2.924, 16.54, 0.0], [0.0, 0.0, 32.223]], "elements": ["O", "O", "O", "O", "In", "In", "O", "O", "In", "In", "In", "In", "O", "O", "In", "In", "O", "O", "O", "O", "In", "In", "O", "O", "O", "O", "O", "O", "In", "In", "In", "In", "O", "O", "O", "O", "O", "O", "In", "In", "O", "O", "O", "O", "In", "In", "O", "O", "In", "In", "In", "In", "O", "O", "In", "In", "O", "O", "O", "O", "In", "In", "O", "O", "O", "O", "O", "O", "In", "In", "In", "In", "O", "O", "O", "O", "O", "O", "In", "In", "O", "O", "O", "O", "In", "In", "O", "O", "In", "In", "In", "In", "O", "O", "In", "In", "O", "O", "O", "O", "In", "In", "O", "O", "O", "O", "O", "O", "In", "In", "In", "In", "O", "O", "O", "O", "O", "O", "In", "In", "O", "O", "O", "O", "In", "In", "O", "O", "In", "In", "In", "In", "O", "O", "In", "In", "O", "O", "O", "O", "In", "In", "O", "O", "O", "O", "O", "O", "In", "In", "In", "In", "O", "O", "O", "O", "O", "O", "In", "In", "Cu", "Cu", "Cu", "Cu", "Cu", "Cu", "Cu", "Cu", "Cu", "Cu", "Cu", "Cu", "Cu", "Cu", "Cu", "Cu", "Cu", "Cu", "Cu", "Cu", "Cu", "Cu", "Cu", "Cu", "Cu", "Cu", "Cu", "Cu", "Cu", "Cu", "Cu", "Cu", "Cu", "Cu", "Cu", "Cu", "Cu", "Cu", "Cu", "Cu", "Cu", "Cu", "Cu", "Cu", "Cu", "Cu", "Cu", "Cu", "Cu", "Cu", "Cu", "Cu", "Cu", "Cu", "Cu", "Cu", "Cu", "Cu", "Cu", "Cu", "Cu", "Cu", "Cu", "Cu", "Cu", "Cu", "Cu", "Cu", "Cu", "Cu", "Cu", "Cu", "Cu", "Cu", "Cu", "Cu", "Cu", "Cu", "Cu", "Cu", "Cu", "Cu", "Cu", "Cu", "Cu", "Cu", "Cu", "Cu", "Cu", "Cu", "Cu", "Cu", "Cu", "Cu", "Cu", "Cu", "Cu", "Cu", "Cu", "Cu", "Cu", "Cu", "Cu", "Cu"], "positions_angstrom": [[6.474, 0.1, 5.5], [3.55, 8.37, 5.5], [3.742, 2.054, 5.558], [9.59, 10.324, 5.558], [1.669, 1.827, 5.794], [7.517, 10.097, 5.794], [6.102, 5.756, 5.714], [3.178, 14.026, 5.714], [7.3, 16.518, 5.914], [10.224, 8.248, 5.914], [7.316, 4.133, 5.922], [4.392, 12.403, 5.922], [8.435, 2.392, 5.707], [5.511, 10.662, 5.707], [4.131, 6.4, 6.093], [9.979, 14.67, 6.093], [2.006, 6.178, 6.046], [7.853, 14.448, 6.046], [8.055, 8.102, 6.023], [5.131, 16.372, 6.023], [7.132, 1.166, 7.237], [4.208, 9.436, 7.237], [8.353, 5.175, 7.426], [5.429, 13.445, 7.426], [1.941, 2.932, 7.524], [7.789, 11.202, 7.524], [6.291, 3.176, 7.482], [3.367, 11.446, 7.482], [4.176, 2.817, 7.577], [10.024, 11.087, 7.577], [7.106, 6.943, 7.495], [4.182, 15.213, 7.495], [3.883, 4.915, 7.729], [9.731, 13.185, 7.729], [5.008, 0.78, 7.808], [2.084, 9.05, 7.808], [5.048, 7.526, 7.733], [10.895, 15.795, 7.733], [1.675, 5.075, 7.827], [7.523, 13.345, 7.827], [4.986, 16.536, 9.02], [7.91, 8.266, 9.02], [8.08, 1.842, 9.082], [5.156, 10.112, 9.082], [7.514, 3.982, 9.168], [4.59, 12.252, 9.168], [2.256, 6.555, 9.336], [8.103, 14.825, 9.336], [1.457, 2.078, 9.428], [7.304, 10.348, 9.428], [4.402, 6.202, 9.388], [10.25, 14.472, 9.388], [6.542, 5.849, 9.417], [3.618, 14.119, 9.417], [4.179, 0.147, 9.639], [10.027, 8.417, 9.639], [3.604, 2.296, 9.661], [9.452, 10.566, 9.661], [0.834, 4.162, 9.713], [6.682, 12.432, 9.713], [7.118, 7.364, 10.9], [4.194, 15.634, 10.9], [3.786, 4.893, 11.02], [9.634, 13.163, 11.02], [6.711, 3.374, 11.035], [3.787, 11.644, 11.035], [4.91, 7.481, 11.066], [10.757, 15.751, 11.066], [7.508, 1.314, 11.177], [4.584, 9.584, 11.177], [1.66, 5.449, 11.177], [7.508, 13.719, 11.177], [5.421, 0.905, 11.279], [2.497, 9.175, 11.279], [0.954, 1.244, 11.336], [6.802, 9.514, 11.336], [9.199, 7.261, 11.34], [6.275, 15.531, 11.34], [4.584, 2.961, 11.419], [10.432, 11.231, 11.419], [9.487, 4.228, 12.668], [6.533, 12.516, 12.673], [6.816, 6.224, 12.698], [3.879, 14.506, 12.716], [4.588, 6.064, 12.706], [10.428, 14.342, 12.721], [3.363, 1.907, 12.945], [9.194, 10.19, 12.942], [7.325, 4.124, 12.97], [4.378, 12.402, 12.98], [4.395, -0.005, 12.968], [1.468, 8.277, 12.963], [2.501, 6.367, 13.04], [8.339, 14.624, 13.051], [1.275, 2.184, 13.231], [7.105, 10.47, 13.223], [7.833, 2.024, 13.254], [4.895, 10.301, 13.249], [5.171, 4.025, 13.311], [2.229, 12.298, 13.334], [1.28, 5.3, 14.499], [7.091, 13.573, 14.512], [5.436, 1.004, 14.641], [2.486, 9.308, 14.642], [4.908, 7.034, 14.596], [10.732, 15.302, 14.632], [9.216, 7.371, 14.679], [6.28, 15.634, 14.697], [7.134, 6.958, 14.703], [4.186, 15.222, 14.741], [4.207, 2.826, 14.761], [9.999, 11.11, 14.774], [0.972, 0.796, 14.93], [6.794, 9.065, 14.911], [7.942, 4.87, 14.935], [4.966, 13.134, 14.972], [2.094, 3.379, 14.986], [7.885, 11.65, 14.993], [7.53, 0.895, 15.015], [4.579, 9.16, 14.997], [5.041, 4.137, 16.264], [10.756, 12.426, 16.335], [2.301, 6.008, 16.241], [8.1, 14.276, 16.281], [1.662, 8.152, 16.321], [7.518, 16.423, 16.338], [8.117, 2.387, 16.56], [5.109, 10.625, 16.582], [4.446, 6.207, 16.536], [10.226, 14.499, 16.597], [1.512, 2.098, 16.634], [7.264, 10.326, 16.624], [3.65, 1.74, 16.665], [9.41, 9.98, 16.651], [7.171, 4.265, 16.832], [4.128, 12.492, 16.844], [6.584, 6.412, 16.764], [3.585, 14.682, 16.808], [3.77, 8.225, 16.897], [6.706, -0.001, 16.956], [4.237, 3.267, 18.076], [9.924, 11.476, 18.109], [0.963, 0.824, 18.267], [6.715, 9.016, 18.274], [9.733, 7.535, 18.287], [6.757, 15.792, 18.297], [2.125, 3.424, 18.324], [7.797, 11.644, 18.294], [1.763, 5.511, 18.215], [7.453, 13.728, 18.214], [7.593, 1.281, 18.353], [4.549, 9.46, 18.362], [8.436, 5.066, 18.422], [5.35, 13.282, 18.44], [3.977, 5.485, 18.58], [9.628, 13.811, 18.715], [6.292, 3.103, 18.568], [3.195, 11.236, 18.532], [7.633, 7.125, 18.391], [4.614, 15.403, 18.448], [2.25, 3.664, 20.442], [4.584, 5.129, 20.461], [4.75, 7.655, 20.591], [4.92, 10.146, 20.764], [5.063, 12.723, 20.402], [5.066, 15.224, 20.884], [2.175, 1.183, 20.479], [6.627, 3.696, 20.473], [6.819, 6.333, 20.724], [7.024, 8.898, 20.43], [7.209, 11.425, 20.368], [7.25, 13.981, 20.828], [7.25, 16.434, 20.278], [4.425, 2.419, 20.655], [8.863, 4.996, 20.47], [9.23, 7.647, 20.515], [9.319, 10.164, 20.627], [9.424, 12.725, 20.585], [9.48, 15.195, 20.386], [6.58, 1.125, 20.693], [2.481, 6.3, 20.706], [2.671, 8.866, 20.613], [2.813, 11.418, 20.504], [11.68, 13.984, 20.605], [11.672, 16.475, 20.6], [8.786, 2.444, 20.665], [1.576, 2.545, 22.591], [3.788, 3.837, 22.553], [3.978, 6.356, 22.635], [4.065, 8.895, 22.682], [4.192, 11.472, 22.615], [4.268, 13.935, 22.683], [4.358, 16.586, 22.682], [5.932, 2.53, 22.639], [6.033, 5.033, 22.584], [6.214, 7.677, 22.634], [6.4, 10.196, 22.609], [6.392, 12.662, 22.6], [6.55, 15.269, 22.72], [3.68, 1.209, 22.569], [8.163, 3.83, 22.581], [8.359, 6.36, 22.607], [8.457, 8.886, 22.571], [8.565, 11.476, 22.576], [8.732, 13.982, 22.669], [8.715, 16.466, 22.568], [1.64, 5.033, 22.569], [10.586, 7.638, 22.638], [10.731, 10.197, 22.617], [10.834, 12.689, 22.598], [10.898, 15.257, 22.61], [8.068, 1.26, 22.677], [0.798, 1.316, 24.668], [3.047, 2.588, 24.668], [3.16, 5.132, 24.668], [3.272, 7.677, 24.668], [3.385, 10.222, 24.668], [3.497, 12.766, 24.668], [3.61, 15.311, 24.668], [5.184, 1.316, 24.668], [5.296, 3.86, 24.668], [5.409, 6.405, 24.668], [5.521, 8.949, 24.668], [5.634, 11.494, 24.668], [5.746, 14.039, 24.668], [5.859, 16.583, 24.668], [7.433, 2.588, 24.668], [7.546, 5.132, 24.668], [7.658, 7.677, 24.668], [7.77, 10.222, 24.668], [7.883, 12.766, 24.668], [7.995, 15.311, 24.668], [9.682, 3.86, 24.668], [9.795, 6.405, 24.668], [9.907, 8.949, 24.668], [10.02, 11.494, 24.668], [10.132, 14.039, 24.668], [10.244, 16.583, 24.668], [2.373, 3.86, 26.724], [4.622, 5.132, 26.724], [4.734, 7.677, 26.724], [4.847, 10.222, 26.724], [4.959, 12.766, 26.724], [5.072, 15.311, 26.724], [2.26, 1.316, 26.724], [6.758, 3.86, 26.724], [6.871, 6.405, 26.724], [6.983, 8.949, 26.724], [7.096, 11.494, 26.724], [7.208, 14.039, 26.724], [7.321, 16.583, 26.724], [4.509, 2.588, 26.724], [9.008, 5.132, 26.724], [9.12, 7.677, 26.724], [9.232, 10.222, 26.724], [9.345, 12.766, 26.724], [9.457, 15.311, 26.724], [6.646, 1.316, 26.724], [2.485, 6.405, 26.724], [2.598, 8.949, 26.724], [2.71, 11.494, 26.724], [11.594, 14.039, 26.724], [11.706, 16.583, 26.724], [8.895, 2.588, 26.724]]}, "structure_relaxed_by_DFT": {"cell_angstrom": [[8.772, 0.0, 0.0], [2.924, 16.54, 0.0], [0.0, 0.0, 32.223]], "elements": ["O", "O", "O", "O", "In", "In", "O", "O", "In", "In", "In", "In", "O", "O", "In", "In", "O", "O", "O", "O", "In", "In", "O", "O", "O", "O", "O", "O", "In", "In", "In", "In", "O", "O", "O", "O", "O", "O", "In", "In", "O", "O", "O", "O", "In", "In", "O", "O", "In", "In", "In", "In", "O", "O", "In", "In", "O", "O", "O", "O", "In", "In", "O", "O", "O", "O", "O", "O", "In", "In", "In", "In", "O", "O", "O", "O", "O", "O", "In", "In", "O", "O", "O", "O", "In", "In", "O", "O", "In", "In", "In", "In", "O", "O", "In", "In", "O", "O", "O", "O", "In", "In", "O", "O", "O", "O", "O", "O", "In", "In", "In", "In", "O", "O", "O", "O", "O", "O", "In", "In", "O", "O", "O", "O", "In", "In", "O", "O", "In", "In", "In", "In", "O", "O", "In", "In", "O", "O", "O", "O", "In", "In", "O", "O", "O", "O", "O", "O", "In", "In", "In", "In", "O", "O", "O", "O", "O", "O", "In", "In", "Cu", "Cu", "Cu", "Cu", "Cu", "Cu", "Cu", "Cu", "Cu", "Cu", "Cu", "Cu", "Cu", "Cu", "Cu", "Cu", "Cu", "Cu", "Cu", "Cu", "Cu", "Cu", "Cu", "Cu", "Cu", "Cu", "Cu", "Cu", "Cu", "Cu", "Cu", "Cu", "Cu", "Cu", "Cu", "Cu", "Cu", "Cu", "Cu", "Cu", "Cu", "Cu", "Cu", "Cu", "Cu", "Cu", "Cu", "Cu", "Cu", "Cu", "Cu", "Cu", "Cu", "Cu", "Cu", "Cu", "Cu", "Cu", "Cu", "Cu", "Cu", "Cu", "Cu", "Cu", "Cu", "Cu", "Cu", "Cu", "Cu", "Cu", "Cu", "Cu", "Cu", "Cu", "Cu", "Cu", "Cu", "Cu", "Cu", "Cu", "Cu", "Cu", "Cu", "Cu", "Cu", "Cu", "Cu", "Cu", "Cu", "Cu", "Cu", "Cu", "Cu", "Cu", "Cu", "Cu", "Cu", "Cu", "Cu", "Cu", "Cu", "Cu", "Cu", "Cu"], "positions_angstrom": [[6.474, 0.1, 5.5], [3.55, 8.37, 5.5], [3.742, 2.054, 5.558], [9.59, 10.324, 5.558], [1.669, 1.827, 5.794], [7.517, 10.097, 5.794], [6.102, 5.756, 5.714], [3.178, 14.026, 5.714], [7.3, 16.518, 5.914], [10.224, 8.248, 5.914], [7.316, 4.133, 5.922], [4.392, 12.403, 5.922], [8.435, 2.392, 5.707], [5.511, 10.662, 5.707], [4.131, 6.4, 6.093], [9.979, 14.67, 6.093], [2.006, 6.178, 6.046], [7.853, 14.448, 6.046], [8.055, 8.102, 6.023], [5.131, 16.372, 6.023], [7.132, 1.166, 7.237], [4.208, 9.436, 7.237], [8.353, 5.175, 7.426], [5.429, 13.445, 7.426], [1.941, 2.932, 7.524], [7.789, 11.202, 7.524], [6.291, 3.176, 7.482], [3.367, 11.446, 7.482], [4.176, 2.817, 7.577], [10.024, 11.087, 7.577], [7.106, 6.943, 7.495], [4.182, 15.213, 7.495], [3.883, 4.915, 7.729], [9.731, 13.185, 7.729], [5.008, 0.78, 7.808], [2.084, 9.05, 7.808], [5.048, 7.526, 7.733], [10.895, 15.795, 7.733], [1.675, 5.075, 7.827], [7.523, 13.345, 7.827], [4.986, 16.536, 9.02], [7.91, 8.266, 9.02], [8.08, 1.842, 9.082], [5.156, 10.112, 9.082], [7.514, 3.982, 9.168], [4.59, 12.252, 9.168], [2.256, 6.555, 9.336], [8.103, 14.825, 9.336], [1.457, 2.078, 9.428], [7.304, 10.348, 9.428], [4.402, 6.202, 9.388], [10.25, 14.472, 9.388], [6.542, 5.849, 9.417], [3.618, 14.119, 9.417], [4.179, 0.147, 9.639], [10.027, 8.417, 9.639], [3.604, 2.296, 9.661], [9.452, 10.566, 9.661], [0.834, 4.162, 9.713], [6.682, 12.432, 9.713], [7.118, 7.364, 10.9], [4.194, 15.634, 10.9], [3.786, 4.893, 11.02], [9.634, 13.163, 11.02], [6.711, 3.374, 11.035], [3.787, 11.644, 11.035], [4.91, 7.481, 11.066], [10.757, 15.751, 11.066], [7.508, 1.314, 11.177], [4.584, 9.584, 11.177], [1.66, 5.449, 11.177], [7.508, 13.719, 11.177], [5.421, 0.905, 11.279], [2.497, 9.175, 11.279], [0.954, 1.244, 11.336], [6.802, 9.514, 11.336], [9.199, 7.261, 11.34], [6.275, 15.531, 11.34], [4.584, 2.961, 11.419], [10.432, 11.231, 11.419], [9.48, 4.23, 12.651], [6.533, 12.515, 12.658], [6.814, 6.223, 12.685], [3.879, 14.503, 12.701], [4.589, 6.061, 12.712], [10.429, 14.339, 12.728], [3.36, 1.909, 12.925], [9.193, 10.193, 12.925], [7.321, 4.122, 12.98], [4.378, 12.399, 12.988], [4.393, -0.004, 12.975], [1.468, 8.279, 12.968], [2.5, 6.364, 13.021], [8.339, 14.621, 13.032], [1.273, 2.186, 13.234], [7.106, 10.469, 13.232], [7.828, 2.021, 13.24], [4.894, 10.295, 13.235], [5.166, 4.019, 13.299], [2.227, 12.293, 13.321], [1.273, 5.299, 14.492], [7.091, 13.572, 14.508], [5.436, 0.999, 14.618], [2.489, 9.304, 14.618], [4.908, 7.032, 14.58], [10.733, 15.296, 14.617], [9.21, 7.364, 14.658], [6.275, 15.628, 14.681], [7.129, 6.956, 14.708], [4.183, 15.219, 14.742], [4.205, 2.821, 14.758], [10.001, 11.108, 14.775], [0.97, 0.791, 14.898], [6.8, 9.061, 14.894], [7.935, 4.872, 14.925], [4.966, 13.132, 14.955], [2.085, 3.376, 14.953], [7.882, 11.647, 14.969], [7.53, 0.893, 15.012], [4.584, 9.16, 14.995], [5.034, 4.135, 16.242], [10.762, 12.424, 16.314], [2.302, 6.003, 16.213], [8.107, 14.278, 16.253], [1.661, 8.15, 16.305], [7.52, 16.422, 16.333], [8.103, 2.392, 16.524], [5.113, 10.625, 16.547], [4.442, 6.203, 16.532], [10.234, 14.498, 16.602], [1.505, 2.103, 16.617], [7.27, 10.326, 16.628], [3.65, 1.741, 16.624], [9.423, 9.989, 16.621], [7.159, 4.262, 16.837], [4.138, 12.49, 16.849], [6.576, 6.415, 16.757], [3.593, 14.676, 16.791], [3.773, 8.227, 16.866], [6.713, 0.005, 16.921], [4.225, 3.26, 18.067], [9.944, 11.472, 18.102], [0.948, 0.812, 18.187], [6.706, 9.017, 18.24], [9.712, 7.528, 18.22], [6.77, 15.795, 18.269], [2.115, 3.426, 18.27], [7.817, 11.651, 18.264], [1.75, 5.51, 18.196], [7.466, 13.733, 18.2], [7.597, 1.28, 18.336], [4.549, 9.451, 18.343], [8.437, 5.051, 18.386], [5.374, 13.283, 18.41], [3.963, 5.486, 18.55], [9.646, 13.832, 18.678], [6.275, 3.104, 18.55], [3.226, 11.253, 18.506], [7.624, 7.12, 18.403], [4.627, 15.412, 18.436], [2.28, 3.67, 20.422], [4.584, 5.11, 20.433], [4.752, 7.645, 20.574], [4.912, 10.143, 20.741], [5.05, 12.712, 20.38], [5.065, 15.22, 20.858], [2.202, 1.18, 20.499], [6.66, 3.715, 20.449], [6.816, 6.324, 20.717], [7.029, 8.895, 20.433], [7.199, 11.422, 20.36], [7.235, 13.974, 20.803], [7.264, 16.439, 20.285], [4.443, 2.414, 20.643], [8.896, 5.003, 20.461], [9.22, 7.64, 20.524], [9.32, 10.157, 20.603], [9.408, 12.719, 20.556], [9.482, 15.192, 20.382], [6.591, 1.136, 20.677], [2.484, 6.313, 20.678], [2.669, 8.87, 20.582], [2.794, 11.428, 20.487], [11.672, 13.989, 20.576], [11.685, 16.478, 20.577], [8.81, 2.438, 20.624], [1.574, 2.546, 22.564], [3.798, 3.841, 22.534], [3.981, 6.368, 22.6], [4.067, 8.9, 22.655], [4.187, 11.472, 22.585], [4.267, 13.934, 22.654], [4.364, 16.584, 22.658], [5.944, 2.537, 22.616], [6.037, 5.038, 22.565], [6.214, 7.677, 22.618], [6.39, 10.198, 22.58], [6.392, 12.669, 22.577], [6.55, 15.277, 22.686], [3.692, 1.223, 22.564], [8.169, 3.826, 22.551], [8.359, 6.362, 22.594], [8.459, 8.901, 22.56], [8.562, 11.478, 22.557], [8.73, 13.993, 22.63], [8.73, 16.478, 22.55], [1.651, 5.045, 22.541], [10.595, 7.647, 22.612], [10.729, 10.199, 22.594], [10.832, 12.703, 22.567], [10.9, 15.259, 22.588], [8.082, 1.266, 22.647], [0.798, 1.313, 24.634], [3.047, 2.586, 24.634], [3.159, 5.13, 24.634], [3.272, 7.675, 24.634], [3.384, 10.22, 24.634], [3.497, 12.764, 24.634], [3.609, 15.309, 24.634], [5.184, 1.313, 24.634], [5.296, 3.858, 24.634], [5.408, 6.403, 24.634], [5.521, 8.947, 24.634], [5.633, 11.492, 24.634], [5.746, 14.036, 24.634], [5.858, 16.581, 24.634], [7.433, 2.586, 24.634], [7.545, 5.13, 24.634], [7.658, 7.675, 24.634], [7.77, 10.22, 24.634], [7.882, 12.764, 24.634], [7.995, 15.309, 24.634], [9.682, 3.858, 24.634], [9.794, 6.403, 24.634], [9.907, 8.947, 24.634], [10.019, 11.492, 24.634], [10.132, 14.036, 24.634], [10.244, 16.581, 24.634], [2.372, 3.858, 26.69], [4.621, 5.13, 26.69], [4.734, 7.675, 26.69], [4.846, 10.22, 26.69], [4.959, 12.764, 26.69], [5.071, 15.309, 26.69], [2.26, 1.313, 26.69], [6.758, 3.858, 26.69], [6.87, 6.403, 26.69], [6.983, 8.947, 26.69], [7.095, 11.492, 26.69], [7.208, 14.036, 26.69], [7.32, 16.581, 26.69], [4.509, 2.586, 26.69], [9.007, 5.13, 26.69], [9.12, 7.675, 26.69], [9.232, 10.22, 26.69], [9.344, 12.764, 26.69], [9.457, 15.309, 26.69], [6.645, 1.313, 26.69], [2.484, 6.403, 26.69], [2.597, 8.947, 26.69], [2.709, 11.492, 26.69], [11.594, 14.036, 26.69], [11.706, 16.581, 26.69], [8.894, 2.586, 26.69]]}, "run_times": ["search of a film's placings with PET-MAD (264 atoms): 438 s on 16 vCPUs (AMD EPYC).", "r²SCAN+rVV10 relaxation of a slab (264 atoms): 603 s on 60 vCPUs (AMD EPYC).", "r²SCAN+rVV10 relaxation of a slab, 4 runs (104 to 160 atoms): 89 to 1,439 s each on 16 vCPUs (AMD EPYC, Intel Xeon).", "r²SCAN+rVV10 levels of a slab (264 atoms): 311 s on 60 vCPUs (Intel Xeon)."]}